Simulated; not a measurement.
{"formula": "BaSrMgTaO6", "space_group": "F-43m", "property": "orbital make-up of the electronic states", "method": {"name": "r²SCAN, with Löwdin's projections of the states", "program": "our DFT code", "known_error": "In our tests on 61 crystals, our DFT code and VASP agreed within 0.05 eV on a centre and 1 point on a share nine times in ten, but another choice of orbitals often changes a share by 10 to 60% of itself, and typically moves a centre by 0.1 eV, or by 0.3 for an early metal's d and 0.7 for a metal's p."}, "notes": ["Our DFT code projects the states on free atoms' orbitals, made orthogonal by Löwdin's method, and our own script averages over energy, so counts and shares are approximate.", "A shell's centre is the mean energy of the middle 80% of its filled states, over all its element's atoms, and its marks are the means around their 10% and 90% points. Its count includes its share of the bonds, so a formally empty shell has one too.", "What a shell has below the lowest energy that is counted, as in the 2s bands of N, O and F, is left out, so its count can be short.", "Energies are from the Fermi level, and states are counted down to −12 eV, or −17 for Ba 5p. A shell may have gaps between its marks, so its centre is a mean and needn't be a level. Weight in a distant band can pull a mark far out, and the centre too.", "Densities of states are of both spins, and are converged to about 5%, except beside narrow peaks and in dips. Those at the Fermi level are averaged over about 0.1 eV, so beside a steep edge they take in its tail.", "The rest of the states lies in shells that aren't named, such as most elements' outer s, or in no orbital, as between the atoms. Most metals' empty p shells aren't projected on, so their neighbours' counts and shares take in part of that weight.", "The empty d shells of Ba and Sr are projected on for the shares, and not for the counts.", "The d shells of Ba and Sr are wide enough to take in part of the neighbours' states, so their weight at the Fermi level can be too high.", "These states are calculated without spin–orbit coupling, which would split Ba 5p and Ta 5d.", "The remaining notes are on the crystal's structure and ground state.", "r²SCAN can give a metal moments that are too large, or that the real one lacks, and can choose the wrong order."], "caution": "The crystal's structure or ground state is in some doubt; see the notes after the results.", "structure": {"cell": {"a": 8.107}, "sites": [["Ba", "4a", 0, 0, 0], ["Sr", "4b", 0.5, 0.5, 0.5], ["Mg", "4c", 0.25, 0.25, 0.25], ["Ta", "4d", 0.75, 0.75, 0.75], ["O", "24g", 0.5056, 0.25, 0.25]], "relaxed_in": "r²SCAN", "starting_structure": "a calculated one from the Alexandria database"}, "values": {"filled_shells": {"Ba 5p": {"electrons_per_atom": 5.9, "centre_eV": -10.03, "lower_mark_eV": -10.3, "upper_mark_eV": -8.4}, "Ta 5d": {"electrons_per_atom": 2.4, "centre_eV": -3.26, "lower_mark_eV": -4.1, "upper_mark_eV": -2.4}, "O 2p": {"electrons_per_atom": 5.1, "centre_eV": -1.8, "lower_mark_eV": -3.8, "upper_mark_eV": -0.4}}, "states_at_the_fermi_level_per_eV_per_atom": 0.41, "mean_states_per_eV_per_atom_in_ranges_from_the_fermi_level": {"−1.5 to 0 eV": 1.0, "−0.3 to 0 eV": 0.72, "0 to 0.3 eV": 0.3, "0 to 1.5 eV": 0.067}, "shares_at_the_fermi_level_percent": {"O 2p": 96, "Sr 4d": 1, "Ba 5d": 1, "the rest": 2}, "states_at_the_fermi_level_per_eV_per_atom_of_its_element": {"Ba 5d": 0.028, "Sr 4d": 0.044, "Ta 5d": 0.013, "O 2p": 0.65}}, "ground_state": {"method": "r²SCAN", "program": "our DFT code", "energy_above_hull_meV_per_atom": 89, "magnetic_order": "ferromagnetic"}, "notes_on_the_results": {"notes": ["Within 1.5 eV of the Fermi level the density of states, per eV and atom and averaged over about 0.1 eV, is highest (1.33) at −0.70 eV. It stays above half of that from −1.98 to −0.12 eV, which reaches beyond those 1.5 eV. Within 1.5 eV of the Fermi level it is lowest (0.000) at the upper end of that range.", "The remaining notes are on the crystal's structure and ground state.", "The crystal's carriers and moments are those of holes in its anions' p bands. A functional without exact exchange spreads such holes too far, and so can a hybrid on the same symmetric structure. A real crystal would probably trap them, on single anions or in bonds between two, and not be a magnetic metal."]}, "run_times": {"this_property": ["Our DFT code, r²SCAN single point with density of states, 2 runs (10 atoms, 8×8×8 k-mesh, 14×14×14 k-mesh for the density of states, spin-polarised): 22 to 28 s each on 16 vCPUs (AMD EPYC).", "Of these, the runs added for the analysis of the shells (methods run: r²SCAN) used 7.5 vCPU-minutes.", "Of these, the runs added for the analysis of the Fermi level (methods run: r²SCAN) used 5.9 vCPU-minutes.", "A calculation may also rest on runs that weren't added for it."]}}